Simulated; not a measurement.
{"material": "Sr₀.₅Pb₀.₅Zr₀.₇₅Ti₀.₂₅O₃/K₀.₅Ag₀.₅TaO₃ on KTaO₃(001)", "family": "junctions of perovskite oxides", "design": {"substrate": "KTaO3", "face": "001", "first": "Sr0.5Pb0.5Zr0.75Ti0.25O3", "second": "K0.5Ag0.5TaO3"}, "junction": "Sr₀.₅Pb₀.₅Zr₀.₇₅Ti₀.₂₅O₃/K₀.₅Ag₀.₅TaO₃ on KTaO₃(001)", "structure": "perovskite", "substrate": "KTaO₃", "face": "(001)", "method": {"program": "dft", "version": "0.2.0 for most permittivities and relaxations of superlattices", "settings": "PAW at 520 eV. Each layer is relaxed in r²SCAN as a strained bulk crystal. Its band edges are those of a dielectric-dependent hybrid, which is PBE0 with its share of exact exchange set once to the inverse of the layer's electronic permittivity in r²SCAN. r²SCAN adds the shifts from a finer k-mesh and from spin–orbit coupling. The potentials at the atoms of an r²SCAN superlattice line up the two layers, whose middles are held while the interfaces relax, and the barriers are the mean of its two interfaces'."}, "check_against_measurements": {"summary": "The barrier for holes was compared with five measured junctions (Schafranek et al., 2011; Treske et al., 2015; Baniecki et al., 2017; Kim et al., 2019; Hoffmann et al., 2026), which are too few for a verdict. Two of the five are photoemission values that their authors think 0.3 and 0.4 eV too small, and two more junctions were left out since laboratories disagree. Its mean error was 0.58 eV in a value, more than the measured values' mean size of 0.34 eV, and 0.43 eV in a change between two junctions, which beats predicting no change (0.73 eV) only through one of the five. Two barriers calculated as 1.1 eV were measured as 0.16 and 0.30 eV, and one calculated as −0.54 eV as 0.15 eV. HSE06, which hadn't been chosen beforehand, did better on the same five, with 0.37 eV in a value and 0.16 eV in a change. The barrier for electrons did worse than predicting no change, with a mean error of 1.2 eV on six junctions, whose values were derived from valence offsets and gaps, or from tunnelling fits that their authors call underestimates (Kim et al., 2017 and 2019; Cho et al., 2021). Alloys and the gaps are unchecked.", "properties": {"barrier for holes": {"bar": "missed, with too few cases, an error in a change of 0.43 eV, against a bar of 0.35 and 0.73 for predicting no change, and an error in a value of 0.58 eV, against a bar of 0.17", "least_change_taken_as_resolved": "0.75 eV"}}, "failed": {"barrier for electrons": "an error in a change of 0.83 eV, against a bar of 0.13 and 0.27 for predicting no change"}}, "warnings": "An alloy is one small ordered cell, the interfaces are undoped, and the atoms don't vibrate. Whether a layer could be grown, or would relax its strain, separate or take another structure, is untested. Each bulk layer keeps a centre of inversion, so a ferroelectric is calculated unpolarised. The superlattice's free planes can polarise. In five junctions with a titanate, barring their moves in the plane changed the r²SCAN line-up by up to 0.05 eV. Relaxed in the DFT code's r²SCAN, eleven alloys' lattice constants lay from 0.1% below to 0.8% above the interpolated ones, so an alloy's strains can be out by that much. Two B cations in equal amounts are in rock-salt order, whose gap may be far from a random alloy's. The layers share an AO plane at one interface and a BO₂ plane at the other, and the barriers are the mean of the two. Those planes leave no charge even where the cations' valences differ, so any electron gas is left out.", "definitions": "The barrier for electrons is the second layer's conduction edge less the first's, and that for holes is the first's valence edge less the second's. Of the four methods, the last is the result, and the only one that the check against measurements speaks of. The substrate only sets the lattice in the plane. Strain is positive under tension, against a lattice that in an alloy is interpolated linearly between calculated ones.", "barriers_from_the_first_layer_into_the_second_eV": {"r²SCAN": {"electrons": -0.571, "holes": 0.595}, "HSE06": {"electrons": -0.702, "holes": 0.853}, "dielectric-dependent hybrid": {"electrons": -0.648, "holes": 0.8}, "that hybrid with spin–orbit coupling": {"electrons": -0.782, "holes": 0.796}}, "calculated_alignment": "staggered (type II)", "layers": [{"material": "Sr₀.₅Pb₀.₅Zr₀.₇₅Ti₀.₂₅O₃", "is_an_ordered_model_of_an_alloy": true, "strains_along_the_cell_vectors_in_the_plane_percent": [-2.0, -2.0], "principal_strains_in_the_plane_percent": [-2.0, -2.0], "strain_along_the_growth_percent": 2.17, "mean_bonds_A": {"Zr–O": 2.084, "Ti–O": 1.975}, "mean_B_O_B_angles_degrees": {"in the plane": 157.8, "across the plane": 166.5}, "electronic_permittivity_r2scan": 5.37, "share_of_exact_exchange": 0.186, "orbitals_of_the_edges_r2scan": {"valence": {"O 2p": 0.757, "Pb 6s": 0.234}, "conduction": {"O 2p": 0.014, "Zr 4d": 0.263, "Ti 3d": 0.71, "Pb 6p": 0.008}}, "gap_eV": {"r²SCAN": 2.532, "HSE06": 3.372, "dielectric-dependent hybrid": 3.58, "that hybrid with spin–orbit coupling": 3.562}, "structure_before_relaxing_A": {"symbols": ["O", "O", "O", "O", "O", "O", "O", "O", "O", "O", "O", "O", "Zr", "Zr", "Zr", "Ti", "Sr", "Pb", "Sr", "Pb"], "cell": [[5.643, 0.0, 0.0], [0.0, 5.643, 0.0], [0.0, 0.0, 8.242167]], "positions": [[1.269675, 1.551825, -0.206055], [4.091175, 1.269675, 0.206055], [1.551825, 4.373325, -0.206055], [4.373325, 4.091175, 0.206055], [0.282149, 0.0, 2.060542], [2.539351, 2.8215, 2.060542], [1.551825, 1.269675, 4.327139], [4.373325, 1.551825, 3.915028], [1.269675, 4.091175, 4.327139], [4.091175, 4.373325, 3.915028], [-0.282149, 0.0, 6.181625], [3.103649, 2.8215, 6.181625], [0.0, 0.0, 0.0], [2.8215, 2.8215, 0.0], [0.0, 0.0, 4.121083], [2.8215, 2.8215, 4.121083], [2.8215, 0.0, 2.060542], [0.0, 2.8215, 2.060542], [2.8215, 0.0, 6.181625], [0.0, 2.8215, 6.181625]]}, "structure_after_relaxing_A": {"symbols": ["O", "O", "O", "O", "O", "O", "O", "O", "O", "O", "O", "O", "Zr", "Zr", "Zr", "Ti", "Sr", "Pb", "Sr", "Pb"], "cell": [[5.643, 0.0, 0.0], [0.0, 5.643, 0.0], [-0.052752, -0.032641, 8.319728]], "positions": [[0.994153, 1.744022, 8.306741], [3.864519, 1.046058, 0.189426], [1.725729, 4.564302, 8.130302], [4.596095, 3.866337, 0.012987], [0.168009, -0.180351, 2.085365], [2.610565, 2.953401, 2.13832], [1.600373, 1.270276, 4.17359], [4.269569, 1.554244, 3.94515], [1.320679, 4.056115, 4.374577], [3.989875, 4.340083, 4.146138], [5.422239, 0.147711, 6.234363], [2.979683, 2.656959, 6.181408], [0.0, 0.0, 0.0], [2.8215, 2.8215, 0.0], [-0.026376, -0.01632, 4.159864], [2.795124, 2.80518, 4.159864], [2.795868, -0.019036, 2.18396], [0.072041, 2.859166, 2.102532], [2.79438, -0.013605, 6.135768], [-0.124793, 2.751193, 6.217196]]}}, {"material": "K₀.₅Ag₀.₅TaO₃", "is_an_ordered_model_of_an_alloy": true, "strains_along_the_cell_vectors_in_the_plane_percent": [0.8, 0.8], "principal_strains_in_the_plane_percent": [0.8, 0.8], "strain_along_the_growth_percent": 0.22, "mean_bonds_A": {"Ta–O": 1.991}, "mean_B_O_B_angles_degrees": {"in the plane": 179.9, "across the plane": 179.9}, "electronic_permittivity_r2scan": 5.32, "share_of_exact_exchange": 0.188, "orbitals_of_the_edges_r2scan": {"valence": {"O 2p": 0.832, "Ag 4d": 0.167}, "conduction": {"Ta 5d": 0.98, "Ag 4d": 0.019}}, "gap_eV": {"r²SCAN": 2.556, "HSE06": 3.523, "dielectric-dependent hybrid": 3.732, "that hybrid with spin–orbit coupling": 3.576}, "structure_before_relaxing_A": {"symbols": ["O", "O", "O", "O", "O", "O", "O", "O", "O", "O", "O", "O", "Ta", "Ta", "Ta", "Ta", "K", "Ag", "K", "Ag"], "cell": [[5.643, 0.0, 0.0], [0.0, 5.643, 0.0], [0.0, 0.0, 7.879059]], "positions": [[1.269675, 1.551825, -0.196971], [4.091175, 1.269675, 0.196971], [1.551825, 4.373325, -0.196971], [4.373325, 4.091175, 0.196971], [0.282158, 0.0, 1.969765], [2.539342, 2.8215, 1.969765], [1.269675, 1.551825, 4.1365], [4.091175, 1.269675, 3.742559], [1.551825, 4.373325, 4.1365], [4.373325, 4.091175, 3.742559], [-0.282158, 0.0, 5.909294], [3.103658, 2.8215, 5.909294], [0.0, 0.0, 0.0], [2.8215, 2.8215, 0.0], [0.0, 0.0, 3.939529], [2.8215, 2.8215, 3.939529], [2.8215, 0.0, 1.969765], [0.0, 2.8215, 1.969765], [2.8215, 0.0, 5.909294], [0.0, 2.8215, 5.909294]]}, "structure_after_relaxing_A": {"symbols": ["O", "O", "O", "O", "O", "O", "O", "O", "O", "O", "O", "O", "Ta", "Ta", "Ta", "Ta", "K", "Ag", "K", "Ag"], "cell": [[5.643, 0.0, 0.0], [0.0, 5.643, 0.0], [0.0, 0.0, 7.934415]], "positions": [[1.412624, 1.408872, 7.932573], [4.232985, 1.411479, 0.001089], [1.410015, 4.231521, 7.933325], [4.230376, 4.234128, 0.001841], [0.00142, 0.000384, 1.983604], [2.819032, 2.821219, 1.983604], [1.412624, 1.408872, 3.969049], [4.232985, 1.411479, 3.966118], [1.410015, 4.231521, 3.968297], [4.230376, 4.234128, 3.965366], [5.64158, -0.000384, 5.950811], [2.823968, 2.821781, 5.950811], [-0.0, -0.0, -0.0], [2.8215, 2.8215, -0.0], [-0.0, -0.0, 3.967207], [2.8215, 2.8215, 3.967207], [2.821121, 0.000383, 1.983604], [-0.000274, 2.82103, 1.983604], [2.821879, -0.000383, 5.950811], [0.000274, 2.82197, 5.950811]]}}], "superlattice": {"thicknesses_A": {"K₀.₅Ag₀.₅TaO₃": 21.8, "Sr₀.₅Pb₀.₅Zr₀.₇₅Ti₀.₂₅O₃": 27.0}, "atoms_held": [1, 3, 6, 8, 11, 14, 17, 20, 23, 26, 29, 31, 34, 36, 39, 42, 45, 48, 51, 53, 56, 59, 63, 66, 70, 73, 76, 79, 82, 85, 89, 92, 95, 98, 102, 105, 108, 111, 115, 118], "structure_before_relaxing_A": {"symbols": ["O", "O", "O", "O", "O", "O", "O", "O", "O", "O", "O", "O", "O", "O", "O", "O", "O", "O", "O", "O", "O", "O", "O", "O", "O", "O", "O", "O", "O", "O", "O", "O", "O", "Ta", "Ta", "Ta", "Ta", "Ta", "Ta", "Ta", "Ta", "Ta", "Ta", "Ta", "K", "K", "K", "Ag", "Ag", "Ag", "K", "K", "Ag", "Ag", "Ag", "O", "O", "O", "O", "O", "O", "O", "O", "O", "O", "O", "O", "O", "O", "O", "O", "O", "O", "O", "O", "O", "O", "O", "O", "O", "O", "O", "O", "O", "O", "O", "O", "O", "O", "O", "O", "O", "O", "O", "Zr", "Zr", "Zr", "Zr", "Zr", "Zr", "Zr", "Zr", "Zr", "Zr", "Ti", "Ti", "Ti", "Sr", "Sr", "Sr", "Pb", "Pb", "Pb", "Sr", "Sr", "Sr", "Sr", "Pb", "Pb", "Pb"], "cell": [[5.643, 0.0, 0.0], [0.0, 5.643, 0.0], [-0.171444, -0.106083, 48.858757]], "positions": [[1.24118, 1.302789, 48.856915], [1.412624, 1.408872, 7.932573], [1.412624, 1.408872, 15.866988], [4.232985, 1.411479, 7.935504], [4.232985, 1.411479, 15.869919], [1.238571, 4.125438, 48.857667], [1.410015, 4.231521, 7.933325], [1.410015, 4.231521, 15.86774], [4.230376, 4.234128, 7.936256], [4.230376, 4.234128, 15.870671], [0.00142, 0.000384, 1.983604], [0.00142, 0.000384, 9.918019], [0.00142, 0.000384, 17.852434], [2.819032, 2.821219, 1.983604], [2.819032, 2.821219, 9.918019], [2.819032, 2.821219, 17.852434], [1.412624, 1.408872, 3.969049], [1.412624, 1.408872, 11.903464], [1.412624, 1.408872, 19.837879], [4.232985, 1.411479, 3.966118], [4.232985, 1.411479, 11.900533], [4.232985, 1.411479, 19.834948], [1.410015, 4.231521, 3.968297], [1.410015, 4.231521, 11.902712], [1.410015, 4.231521, 19.837127], [4.230376, 4.234128, 3.965366], [4.230376, 4.234128, 11.899781], [4.230376, 4.234128, 19.834196], [-0.00142, -0.000384, 5.950811], [-0.00142, -0.000384, 13.885226], [2.823968, 2.821781, 5.950811], [2.823968, 2.821781, 13.885226], [2.823968, 2.821781, 21.819641], [-0.0, -0.0, 0.0], [-0.0, -0.0, 7.934415], [-0.0, -0.0, 15.86883], [2.8215, 2.8215, 7.934415], [2.8215, 2.8215, 15.86883], [-0.0, -0.0, 3.967207], [-0.0, -0.0, 11.901622], [-0.0, -0.0, 19.836037], [2.8215, 2.8215, 3.967207], [2.8215, 2.8215, 11.901622], [2.8215, 2.8215, 19.836037], [2.821121, 0.000383, 1.983604], [2.821121, 0.000383, 9.918019], [2.821121, 0.000383, 17.852434], [-0.000274, 2.82103, 1.983604], [-0.000274, 2.82103, 9.918019], [-0.000274, 2.82103, 17.852434], [2.821879, -0.000383, 5.950811], [2.821879, -0.000383, 13.885226], [0.000274, 2.82197, 5.950811], [0.000274, 2.82197, 13.885226], [0.000274, 2.82197, 21.819641], [1.033717, 1.768503, 23.886586], [0.980965, 1.735862, 32.206314], [0.928213, 1.703221, 40.526042], [3.851331, 1.037898, 24.088999], [3.798579, 1.005257, 32.408727], [3.745827, 0.972616, 40.728455], [3.864519, 1.046058, 0.189426], [1.765293, 4.588783, 23.710147], [1.712541, 4.556142, 32.029875], [1.659789, 4.523501, 40.349603], [4.582907, 3.858177, 23.91256], [4.530155, 3.825536, 32.232288], [4.477403, 3.792895, 40.552016], [4.596095, 3.866337, 0.012987], [0.154821, 5.454489, 25.984938], [0.102069, 5.421848, 34.304666], [0.049317, 5.389207, 42.624394], [2.597377, 2.945241, 26.037893], [2.544625, 2.9126, 34.357621], [2.491873, 2.879959, 42.677349], [1.587185, 1.262116, 28.073163], [1.534433, 1.229475, 36.392891], [1.481681, 1.196834, 44.712619], [4.256381, 1.546084, 27.844723], [4.203629, 1.513443, 36.164451], [4.150877, 1.480802, 44.484179], [1.307491, 4.047955, 28.27415], [1.254739, 4.015314, 36.593878], [1.201987, 3.982673, 44.913606], [3.976687, 4.331923, 28.045711], [3.923935, 4.299282, 36.365439], [3.871183, 4.266641, 44.685167], [5.461803, 0.172192, 21.814208], [5.409051, 0.139551, 30.133936], [5.356299, 0.10691, 38.453664], [5.303547, 0.074269, 46.773392], [2.966495, 2.648799, 30.080981], [2.913743, 2.616158, 38.400709], [2.860991, 2.583517, 46.720437], [-0.013188, -0.00816, 23.899573], [-0.06594, -0.040801, 32.219301], [-0.118692, -0.073442, 40.539029], [2.808312, 2.81334, 23.899573], [2.75556, 2.780699, 32.219301], [2.702808, 2.748058, 40.539029], [2.8215, 2.8215, 0.0], [-0.039564, -0.02448, 28.059437], [-0.092316, -0.057121, 36.379165], [-0.145068, -0.089762, 44.698893], [2.781936, 2.79702, 28.059437], [2.729184, 2.764379, 36.379165], [2.676432, 2.731738, 44.698893], [2.78268, -0.027196, 26.083533], [2.729928, -0.059837, 34.403261], [2.677176, -0.092478, 42.722989], [0.058853, 2.851006, 26.002105], [0.006101, 2.818365, 34.321833], [-0.046651, 2.785724, 42.641561], [2.833944, 0.010876, 21.715613], [2.781192, -0.021765, 30.035341], [2.72844, -0.054406, 38.355069], [2.675688, -0.087047, 46.674797], [5.505019, 2.743033, 30.116769], [5.452267, 2.710392, 38.436497], [5.399515, 2.677751, 46.756225]]}, "structure_after_relaxing_A": {"symbols": ["O", "O", "O", "O", "O", "O", "O", "O", "O", "O", "O", "O", "O", "O", "O", "O", "O", "O", "O", "O", "O", "O", "O", "O", "O", "O", "O", "O", "O", "O", "O", "O", "O", "Ta", "Ta", "Ta", "Ta", "Ta", "Ta", "Ta", "Ta", "Ta", "Ta", "Ta", "K", "K", "K", "Ag", "Ag", "Ag", "K", "K", "Ag", "Ag", "Ag", "O", "O", "O", "O", "O", "O", "O", "O", "O", "O", "O", "O", "O", "O", "O", "O", "O", "O", "O", "O", "O", "O", "O", "O", "O", "O", "O", "O", "O", "O", "O", "O", "O", "O", "O", "O", "O", "O", "O", "Zr", "Zr", "Zr", "Zr", "Zr", "Zr", "Zr", "Zr", "Zr", "Zr", "Ti", "Ti", "Ti", "Sr", "Sr", "Sr", "Pb", "Pb", "Pb", "Sr", "Sr", "Sr", "Sr", "Pb", "Pb", "Pb"], "cell": [[5.643, 0.0, 0.0], [0.0, 5.643, 0.0], [-0.171444, -0.106083, 48.858757]], "positions": [[1.089518, 1.369143, 48.571167], [1.412624, 1.408872, 7.932573], [1.389185, 1.421371, 15.802917], [4.232985, 1.411479, 7.935504], [4.207805, 1.404681, 15.88205], [1.450176, 4.334158, 48.613625], [1.410015, 4.231521, 7.933325], [1.399714, 4.242293, 15.860613], [4.230376, 4.234128, 7.936256], [4.222096, 4.230068, 15.925442], [0.088594, 0.08524, 1.95447], [0.00142, 0.000384, 9.918019], [0.07107, 0.089143, 17.852285], [2.66794, 2.774289, 2.017842], [2.819032, 2.821219, 9.918019], [2.676115, 2.758504, 17.8499], [1.394665, 1.414984, 4.043818], [1.412624, 1.408872, 11.903464], [1.365765, 1.439705, 20.037083], [4.220226, 1.398299, 3.945378], [4.232985, 1.411479, 11.900533], [4.117762, 1.276025, 19.847334], [1.406162, 4.2466, 3.985727], [1.410015, 4.231521, 11.902712], [1.54301, 4.339111, 19.900661], [4.234522, 4.232896, 3.901565], [4.230376, 4.234128, 11.899781], [4.343035, 4.112763, 19.61004], [-0.027386, -0.01642, 5.950256], [-0.00142, -0.000384, 13.885226], [2.833886, 2.835193, 5.954536], [2.823968, 2.821781, 13.885226], [3.045229, 2.9444, 21.782577], [0.024928, -0.012031, 0.002266], [0.0, 0.0, 7.934415], [0.042034, 0.012778, 15.864883], [2.8215, 2.8215, 7.934415], [2.853737, 2.820795, 15.874099], [0.075853, 3.7e-05, 3.98224], [0.0, 0.0, 11.901622], [-0.016114, 0.056661, 19.837229], [2.896184, 2.812027, 3.954217], [2.8215, 2.8215, 11.901622], [2.84291, 2.894432, 19.846755], [2.859064, -0.026501, 1.989386], [2.821121, 0.000383, 9.918019], [2.825684, 0.012041, 17.826214], [0.079225, 2.813589, 1.976716], [-0.000274, 2.82103, 9.918019], [0.03319, 2.855583, 17.816407], [2.843056, -0.00338, 5.954368], [2.821879, -0.000383, 13.885226], [0.040447, 2.821801, 5.959759], [0.000274, 2.82197, 13.885226], [-0.066903, 2.910604, 21.953002], [1.080135, 1.731529, 23.580728], [0.980965, 1.735862, 32.206314], [0.921916, 1.708213, 40.501444], [3.858377, 1.088001, 23.988685], [3.798579, 1.005257, 32.408727], [3.738995, 0.966509, 40.707024], [4.081053, 1.093656, -0.146725], [1.74912, 4.61952, 23.882445], [1.712541, 4.556142, 32.029875], [1.656439, 4.523203, 40.37071], [4.464946, 3.985552, 24.246391], [4.530155, 3.825536, 32.232288], [4.469868, 3.801371, 40.569556], [4.57764, 3.961322, 0.091385], [0.196002, 5.813628, 25.97851], [0.102069, 5.421848, 34.304666], [0.053591, 5.430921, 42.636448], [2.564287, 2.736972, 26.053975], [2.544625, 2.9126, 34.357621], [2.476007, 2.801855, 42.673594], [1.629951, 1.249386, 28.196466], [1.534433, 1.229475, 36.392891], [1.489832, 1.159401, 44.797161], [4.319075, 1.597217, 27.904483], [4.203629, 1.513443, 36.164451], [4.157853, 1.487935, 44.576878], [1.331025, 4.054108, 28.191923], [1.254739, 4.015314, 36.593878], [1.124974, 3.910473, 44.839477], [4.000017, 4.3429, 27.943038], [3.923935, 4.299282, 36.365439], [3.828822, 4.290771, 44.590456], [5.433752, -0.213567, 21.764315], [5.39685, 0.118425, 30.125939], [5.356299, 0.10691, 38.453664], [5.314424, -0.273023, 46.799408], [2.995722, 2.716405, 30.083842], [2.913743, 2.616158, 38.400709], [2.873355, 2.770911, 46.67966], [-0.027131, 0.002584, 23.887298], [-0.06594, -0.040801, 32.219301], [-0.121255, -0.066062, 40.539499], [2.784335, 2.844096, 23.942636], [2.75556, 2.780699, 32.219301], [2.70261, 2.744598, 40.535474], [2.856934, 2.805651, -0.043059], [-0.024535, -0.048179, 28.046017], [-0.092316, -0.057121, 36.379165], [-0.147744, -0.065844, 44.710767], [2.774836, 2.753583, 28.056152], [2.729184, 2.764379, 36.379165], [2.686477, 2.760944, 44.706161], [2.812452, -0.035619, 26.037188], [2.729928, -0.059837, 34.403261], [2.668402, -0.066849, 42.70773], [0.003934, 2.73631, 26.052258], [0.006101, 2.818365, 34.321833], [-0.032657, 2.805257, 42.651244], [2.767861, 0.094122, 21.873688], [2.801141, -0.061922, 30.04145], [2.72844, -0.054406, 38.355069], [2.665231, -0.09054, 46.698155], [5.497051, 2.722303, 30.107274], [5.452267, 2.710392, 38.436497], [5.45295, 2.816411, 46.720388]]}}, "run_times": ["r²SCAN relaxation of a strained layer in the DFT code, 4 runs (20 atoms): 26 to 169 s each on 16 vCPUs (AMD EPYC, Intel Xeon).", "r²SCAN bands and permittivity of a strained layer in the DFT code, 2 runs (20 atoms): 64 to 98 s each on 16 vCPUs (AMD EPYC).", "r²SCAN, HSE06, dielectric-dependent hybrid and spin–orbit levels of a strained layer in the DFT code, 2 runs (20 atoms): 138 to 234 s each on 16 vCPUs (AMD EPYC, Intel Xeon).", "r²SCAN relaxation of the superlattice (120 atoms): 310 s on 16 vCPUs (AMD EPYC)."]}